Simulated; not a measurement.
{"formula": "Na3FeO3", "space_group": "P2_1/c", "property": "effective masses", "method": {"name": "r²SCAN+U without spin–orbit coupling or phonons, as the bare bands' conductivity masses, averaged over each edge's carriers at 300 K", "program": "The DFT code and BoltzTraP2 26.3.1"}, "notes": ["A carrier's mass is the harmonic mean over directions.", "The distance to the next band is the least at one k-point, among the states within 0.1 eV of the edge.", "The moments are held in their order, which a real crystal may have lost at 300 K. Another order, even of nearly the same energy, can halve or double a heavy mass.", "These masses can depend strongly on the U, and with the same U two codes differed by a quarter in one of our tests. Real carriers in such a crystal may hop as small polarons, which are left out.", "The remaining notes are on the crystal's structure and ground state.", "In our tests on oxides, the gap in r²SCAN with a U missed measured ones by 0.5 eV on average, and was about as often too wide as too narrow.", "r²SCAN+U can choose the wrong magnetic order, or give one to a crystal that really has none."], "caution": "Some of these results are doubtful; see the notes after them.", "values": {"electron_mass_mₑ": 0.57, "electron_masses_by_direction_mₑ": {"at 13° from c": 0.55, "at 13° from the normal to the bc plane": 0.57, "along b": 0.58}, "electron_density_of_states_mass_mₑ": 0.55, "effective_density_of_conduction_states_at_300_K_per_cm3": 1e+19, "distance_to_the_next_conduction_band_of_its_spin_eV": 0.42, "hole_mass_mₑ": 18, "hole_masses_by_direction_mₑ": {"normal to the bc plane": 13, "along c": 19, "along b": 29}, "hole_density_of_states_mass_mₑ": 16, "effective_density_of_valence_states_at_300_K_per_cm3": 1.6e+21, "distance_to_the_next_valence_band_of_its_spin_eV": 0.0}, "structure": {"cell": {"a": 5.761, "b": 12.558, "c": 6.152, "beta": 121.88}, "sites": [["Na", "4e", 0.035, 0.0155, 0.2794], ["Na", "4e", 0.0559, 0.2209, 0.694], ["Na", "4e", 0.4292, 0.0955, 0.1413], ["Fe", "4e", 0.4166, 0.6642, 0.7427], ["O", "4e", 0.049, 0.6275, 0.5478], ["O", "4e", 0.3209, 0.0625, 0.6974], ["O", "4e", 0.4686, 0.7297, 0.0458]], "relaxed_in": "r²SCAN+U (U = 2.5 eV on Fe)", "starting_structure": "a measured one from the Crystallography Open Database"}, "ground_state": {"method": "r²SCAN+U", "program": "dft", "energy_above_hull_meV_per_atom": 0, "magnetic_order": "antiferromagnetic"}, "notes_on_the_results": {"notes": ["The magnetic cell is twice as large as the crystal's primitive cell. That folds the bands, so the next band can be the same one, brought from another wavevector."], "on_the_method": {"known_error": "We have no test on magnets or on bands as narrow as its holes', whose masses depend strongly on the functional and the U, and whose real carriers often hop as small polarons."}}, "run_times": {"this_property": ["r²SCAN+U single point with band energies, 9 runs (56 atoms, 48 k-points, spin-polarised): from 30 s (bands at 1 k-point) to 4.8 min (bands at 255 k-points) on 16 vCPUs (AMD EPYC), summing to 25 min.", "BoltzTraP2, band interpolation and Boltzmann transport (56 atoms, 22 bands, 470 irreducible k-points): 19 s on 4 vCPUs (AMD EPYC).", "Together these used 6.8 vCPU-hours."]}}